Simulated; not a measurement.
{"formula": "KNaPuBr6", "space_group": "P-31c", "property": "orbital make-up of the electronic states", "method": {"name": "r²SCAN+U (U = 1 eV on Pu), with Löwdin's projections of the states", "program": "dft", "known_error": "We haven't tested it with a U on an f shell, and without a U another choice of orbitals often changes a share by 10 to 60% of itself, and typically moves a centre by 0.1 eV, or by 0.3 for an early metal's d and 0.7 for a metal's p."}, "notes": ["The DFT code projects the states on free atoms' orbitals, made orthogonal by Löwdin's method, and our own script averages over energy, so counts and shares are approximate.", "A shell's centre is the mean energy of the middle 80% of its filled states, over all its element's atoms, and its marks are the means around their 10% and 90% points. Its count includes its share of the bonds, so a formally empty shell has one too.", "Energies are from the valence-band top, and states are counted down to −12 eV, or −17 for K 3p, Pu 6d and Br 4p. A shell may have gaps between its marks, so its centre is a mean and needn't be a level. Weight in a distant band can pull a mark far out, and the centre too.", "The U lowers the filled states of the shell that it acts on and raises the empty ones, so these figures depend on its size.", "In reality the 5f states of Pu are much changed by spin–orbit coupling and by correlation, which are left out, so their figures are only a rough guide.", "The shares of the highest filled and the lowest empty state are means over any states that are degenerate with them. Those within 0.3 eV can differ, since a flatter band nearby can outweigh that state.", "The rest of the states lies in shells that aren't named, such as most elements' outer s, or in no orbital, as between the atoms. Most metals' empty p shells aren't projected on, so their neighbours' counts and shares take in part of that weight.", "The d shell of Pu is wide enough to take in part of the neighbours' states, so its weight in the filled states can be too high.", "These states are calculated without spin–orbit coupling, which would split Br 4p.", "The remaining notes are on the crystal's structure and ground state.", "r²SCAN+U can choose the wrong magnetic order, or give one to a crystal that really has none."], "caution": "The crystal's structure or ground state is in some doubt; see the notes after the results.", "values": {"filled_shells": {"K 3p": {"electrons_per_atom": 6.0, "centre_eV": -11.86, "lower_mark_eV": -11.9, "upper_mark_eV": -11.8}, "Pu 6d": {"electrons_per_atom": 2.3, "centre_eV": null, "lower_mark_eV": null, "upper_mark_eV": -1.3}, "Pu 5f": {"electrons_per_atom": 4.9, "centre_eV": -1.7, "lower_mark_eV": -2.2, "upper_mark_eV": -0.4}, "Br 4p": {"electrons_per_atom": 5.4, "centre_eV": -1.07, "lower_mark_eV": -2.1, "upper_mark_eV": -0.3}}, "shares_within_0.3_eV_of_the_valence_band_top_percent": {"Br 4p": 92, "Pu 5f": 7, "the rest": 1}, "shares_within_0.3_eV_of_the_conduction_band_bottom_percent": {"Pu 5f": 81, "Br 4p": 17, "the rest": 2}, "shares_of_the_highest_filled_state_percent": {"Br 4p": 75, "Pu 5f": 24, "the rest": 1}, "shares_of_the_lowest_empty_state_percent": {"Pu 5f": 92, "Br 4p": 7, "the rest": 1}, "other_spins_edge_below_the_valence_band_top_eV": 0.18, "other_spins_edge_above_the_conduction_band_bottom_eV": 1.17, "top_and_bottom_have_opposite_spins": false}, "structure": {"cell": {"a": 7.461, "c": 13.846}, "sites": [["K", "2b", 0, 0, 0], ["Na", "2c", "1/3", "2/3", 0.25], ["Pu", "2d", "2/3", "1/3", 0.25], ["Br", "12i", 0.0194, 0.3725, 0.6354]], "relaxed_in": "r²SCAN+U (U = 1 eV on Pu)", "starting_structure": "a calculated one from the Alexandria database"}, "ground_state": {"method": "r²SCAN+U", "program": "dft", "energy_above_hull_meV_per_atom": 10, "magnetic_order": "ferromagnetic", "kind_of_order_is_decided_in_this_method": false}, "notes_on_the_results": {"notes": ["Part of Pu 6d lies far down, among the s bands, which pull its lower mark down to −13.3 eV, and can pull its centre too, which comes out at −3.84 eV, so neither is given as a value.", "The highest energy at which K 3p holds most of the states is −11.83 eV, and the next band begins 9.25 eV above that.", "The remaining notes are on the crystal's structure and ground state.", "The ground state's moments on plutonium are the spins alone, without the orbital moments that spin–orbit coupling brings. The real moments on plutonium, and their order, may be quite different, or they may vanish.", "The magnetic order is undecided, since the lowest states are too close to rank with confidence. The spins lie 7.4 Å or more apart and hardly couple, so they would be paramagnetic at all but the lowest temperatures.", "An order of the f orbitals strains the crystal by up to 1.2% and shifts atoms by up to 0.05 Å, which is averaged out in the structure that is given.", "The electrons with a U may settle in several states, and this is the lowest that a search found in this cell. An order of f orbitals can distort a crystal far more here than it really does."]}, "run_times": {"this_property": ["r²SCAN+U single point with density of states (18 atoms, 48 k-points, 324-point k-mesh for the density of states, spin-polarised): 90 s on 16 vCPUs (AMD EPYC)."]}}